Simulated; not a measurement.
{"series": "XPS lines: A vacancy of O, in a stack of amorphous Al₂O₃ between TaN(001) electrodes with 4.8 more O per nm², by its depth", "what_changes": "its depth. The atom with the hole differs too, as each member says", "about": "These values are gathered from the members' own records, and the series may have further members that aren't given here. A pair of members is compared in the methods that have both. The methods disagree on it if two put it in opposite orders, each by more than any stated margin, and it's otherwise too close to tell if one is within that margin. Signs are counted likewise. A percentage is null where the mean size is within the margin. Agreement between methods doesn't show that they're right.", "quantities": [{"quantity": "the change that the defect makes in an atom's Al 2p binding energy, in eV", "methods_and_checks": ["XPS binding energies by ΔSCF in VASP 6.6.1, with plane waves to 420 eV and PAW potentials, in the meta-GGA r²SCAN, the meta-GGA LAK and the GGA PBEsol, each self-consistent. A binding energy is the total energy with one core electron taken from one atom, less the ground state's, with the atoms held. The valence electrons relax about the hole. The hole is spherical and has no spin, and the other core electrons are frozen, so there are no multiplets, spin–orbit splittings, satellites or widths. The structures were relaxed beforehand in our DFT code's r²SCAN. The runs have the one k-point (¼, ¼, 0), 0.2 eV of Gaussian smearing and no spin. The electron goes to the Fermi level, so the cell stays neutral. The hole's periodic images are removed by this study's own model of a Gaussian charge between grounded plates, with the oxide's calculated optical permittivity. The metal's electrons screen the hole, partly on its own atom, whose gain is counted in the bands within about 1 eV of the Fermi level. Holes are made only in the metal and within about 5.5 Å of it, since in so small a cell a further one and its images can pull the oxide's conduction band down to the Fermi level. The defect has the lowest form that a search found near its site, from starts that were built by rule or proposed by learned potentials. It's named as it was built, and its bonds show what it became. Only a few of the added and near atoms have a hole. Most near ones were picked for a bond to an added atom or for the largest change of their potential in our DFT code, so they aren't typical. The Fermi level sets its charge. Its own images are removed by that model too, with the static permittivity and a charge that is fitted to the far atoms' levels. Each binding energy is calculated as a difference from the same line in a gas, and put on an absolute scale by the measured Al 2p at 79.33 eV in Al(C₅H₇O₂)₃ (as given in Schaaf, Lawrence Berkeley Laboratory preprint LBL-4176, 1975, on an old scale that is probably about 0.2 eV low). A shift uses no measured value. Against measurements, this study's HSE06 values (r²SCAN's at metals) were off on average by 0.32 eV (28.4%) in 55 shifts of atoms at interfaces or defects (with the right sign in 50 of the 51 of 0.3 eV or more), 0.33 eV (12.1%) in 16 shifts between layers (with the right sign in 16 of the 16 of 0.3 eV or more) and 0.42 eV (42% of a typical shift of 1 eV) in 38 lines counted from another element's or from a metal's Fermi level. Our marks are 25% with nine right signs in ten for each of the first two groups, and 0.5 eV for the third. By those, the first misses. Without GeO₂'s values, whose miss led us to change Ge's PAW file, the first group was 0.29 eV (26.6%) off, and the first misses. 49 more measured values have no calculated one. A measured peak's assignment to a bonding is itself often inferred, and some were measured on another shell, as Ga's and Ge's 3d. As a test of the frozen core, HSE06's shifts between gas molecules were set against all-electron ΔSCF in PySCF: Al 2p was, on average over 2 shifts, 0.15 eV (12%) off. Each value is one atom's, in one small model, and atoms of one bonding differ by a few tenths of an eV in a glass. The core is frozen but for the hole."], "members": [{"member": "a vacancy of O (built at O190), 2.0 Å into the amorphous Al₂O₃ from the electrode's outer plane at interface 1: Al217, 2.0 Å from the defect's centre, with bonds to four O", "note": "With the defect, 13 bonds beyond the defect's own atoms have formed or broken, so the changes include a rearrangement of the stack.", "r²SCAN": -0.15, "LAK": -0.18, "PBEsol": -0.16}, {"member": "a vacancy of O (built at O231), 2.0 Å into the amorphous Al₂O₃ from the electrode's outer plane at interface 2: Al187, 1.6 Å from the defect's centre, with bonds to four O", "r²SCAN": -1.23, "LAK": -1.3, "PBEsol": -1.09}], "agreement": {"margin": 0.1, "all methods": {"on_each_member's_sign": {"agree": 2, "disagree": 0}, "on_each_pair's_order": {"agree": 1, "disagree": 0}}, "LAK against r²SCAN": {"on_each_member's_sign": {"agree": 2, "disagree": 0}, "on_each_pair's_order": {"agree": 1, "disagree": 0}, "mean_difference": -0.05, "mean_absolute_difference_as_percent_of_the_mean_size": 7.2, "mean_absolute_difference_in_changes_between_members_as_percent_of_their_mean_size": 3.7}, "PBEsol against r²SCAN": {"on_each_member's_sign": {"agree": 2, "disagree": 0}, "on_each_pair's_order": {"agree": 1, "disagree": 0}, "mean_difference": 0.065, "mean_absolute_difference_as_percent_of_the_mean_size": 10.9, "mean_absolute_difference_in_changes_between_members_as_percent_of_their_mean_size": 13.9}}}, {"quantity": "the change that the defect makes in an atom's O 1s binding energy, in eV", "methods_and_checks": ["XPS binding energies by ΔSCF in VASP 6.6.1, with plane waves to 420 eV and PAW potentials, in the meta-GGA r²SCAN, the meta-GGA LAK and the GGA PBEsol, each self-consistent. A binding energy is the total energy with one core electron taken from one atom, less the ground state's, with the atoms held. The valence electrons relax about the hole. The hole is spherical and has no spin, and the other core electrons are frozen, so there are no multiplets, spin–orbit splittings, satellites or widths. The structures were relaxed beforehand in our DFT code's r²SCAN. The runs have the one k-point (¼, ¼, 0), 0.2 eV of Gaussian smearing and no spin. The electron goes to the Fermi level, so the cell stays neutral. The hole's periodic images are removed by this study's own model of a Gaussian charge between grounded plates, with the oxide's calculated optical permittivity. The metal's electrons screen the hole, partly on its own atom, whose gain is counted in the bands within about 1 eV of the Fermi level. Holes are made only in the metal and within about 5.5 Å of it, since in so small a cell a further one and its images can pull the oxide's conduction band down to the Fermi level. The defect has the lowest form that a search found near its site, from starts that were built by rule or proposed by learned potentials. It's named as it was built, and its bonds show what it became. Only a few of the added and near atoms have a hole. Most near ones were picked for a bond to an added atom or for the largest change of their potential in our DFT code, so they aren't typical. The Fermi level sets its charge. Its own images are removed by that model too, with the static permittivity and a charge that is fitted to the far atoms' levels. Each binding energy is calculated as a difference from the same line in a gas, and put on an absolute scale by the measured O 1s at 539.9 eV in H₂O (as given in Huang, J. Chem. Theory Comput., 20, 7990, 2024). A shift uses no measured value. Against measurements, this study's HSE06 values (r²SCAN's at metals) were off on average by 0.32 eV (28.4%) in 55 shifts of atoms at interfaces or defects (with the right sign in 50 of the 51 of 0.3 eV or more), 0.33 eV (12.1%) in 16 shifts between layers (with the right sign in 16 of the 16 of 0.3 eV or more) and 0.42 eV (42% of a typical shift of 1 eV) in 38 lines counted from another element's or from a metal's Fermi level. Our marks are 25% with nine right signs in ten for each of the first two groups, and 0.5 eV for the third. By those, the first misses. Without GeO₂'s values, whose miss led us to change Ge's PAW file, the first group was 0.29 eV (26.6%) off, and the first misses. 49 more measured values have no calculated one. A measured peak's assignment to a bonding is itself often inferred, and some were measured on another shell, as Ga's and Ge's 3d. Of the shifts in the first two groups, O's 12 were 0.50 eV (32.1%) off. As a test of the frozen core, HSE06's shifts between gas molecules were set against all-electron ΔSCF in PySCF: O 1s was, on average over 15 shifts, 0.02 eV (1%) off. Each value is one atom's, in one small model, and atoms of one bonding differ by a few tenths of an eV in a glass. The core is frozen but for the hole."], "members": [{"member": "a vacancy of O (built at O190), 2.0 Å into the amorphous Al₂O₃ from the electrode's outer plane at interface 1: O158, 5.2 Å from the defect's centre, with bonds to three Al", "note": "With the defect, 13 bonds beyond the defect's own atoms have formed or broken, so the changes include a rearrangement of the stack.", "r²SCAN": 0.05, "LAK": 0.08, "PBEsol": 0.04}, {"member": "a vacancy of O (built at O190), 2.0 Å into the amorphous Al₂O₃ from the electrode's outer plane at interface 1: O254, 2.1 Å from the defect's centre, with bonds to three Al", "note": "With the defect, 13 bonds beyond the defect's own atoms have formed or broken, so the changes include a rearrangement of the stack.", "r²SCAN": 0.46, "LAK": 0.51, "PBEsol": 0.35}, {"member": "a vacancy of O (built at O231), 2.0 Å into the amorphous Al₂O₃ from the electrode's outer plane at interface 2: O166, 3.4 Å from the defect's centre, with bonds to one Al and one Ta", "r²SCAN": 0.49, "LAK": 0.48, "PBEsol": 0.44}], "agreement": {"margin": 0.1, "all methods": {"on_each_member's_sign": {"agree": 2, "disagree": 0, "too_close_to_tell": 1}, "on_each_pair's_order": {"agree": 2, "disagree": 0, "too_close_to_tell": 1}}, "LAK against r²SCAN": {"on_each_member's_sign": {"agree": 2, "disagree": 0, "too_close_to_tell": 1}, "on_each_pair's_order": {"agree": 2, "disagree": 0, "too_close_to_tell": 1}, "mean_difference": 0.0233, "mean_absolute_difference_as_percent_of_the_mean_size": 9.0, "mean_absolute_difference_in_changes_between_members_as_percent_of_their_mean_size": 13.6}, "PBEsol against r²SCAN": {"on_each_member's_sign": {"agree": 2, "disagree": 0, "too_close_to_tell": 1}, "on_each_pair's_order": {"agree": 2, "disagree": 0, "too_close_to_tell": 1}, "mean_difference": -0.0567, "mean_absolute_difference_as_percent_of_the_mean_size": 17.0, "mean_absolute_difference_in_changes_between_members_as_percent_of_their_mean_size": 22.7}}}, {"quantity": "the change that the defect makes in an atom's Ta 4f binding energy, in eV", "methods_and_checks": ["XPS binding energies by ΔSCF in VASP 6.6.1, with plane waves to 420 eV and PAW potentials, in the meta-GGA r²SCAN, the meta-GGA LAK and the GGA PBEsol, each self-consistent. A binding energy is the total energy with one core electron taken from one atom, less the ground state's, with the atoms held. The valence electrons relax about the hole. The hole is spherical and has no spin, and the other core electrons are frozen, so there are no multiplets, spin–orbit splittings, satellites or widths. The structures were relaxed beforehand in our DFT code's r²SCAN. The runs have the one k-point (¼, ¼, 0), 0.2 eV of Gaussian smearing and no spin. The electron goes to the Fermi level, so the cell stays neutral. The hole's periodic images are removed by this study's own model of a Gaussian charge between grounded plates, with the oxide's calculated optical permittivity. The metal's electrons screen the hole, partly on its own atom, whose gain is counted in the bands within about 1 eV of the Fermi level. Holes are made only in the metal and within about 5.5 Å of it, since in so small a cell a further one and its images can pull the oxide's conduction band down to the Fermi level. The defect has the lowest form that a search found near its site, from starts that were built by rule or proposed by learned potentials. It's named as it was built, and its bonds show what it became. Only a few of the added and near atoms have a hole. Most near ones were picked for a bond to an added atom or for the largest change of their potential in our DFT code, so they aren't typical. The Fermi level sets its charge. Its own images are removed by that model too, with the static permittivity and a charge that is fitted to the far atoms' levels. Each binding energy is calculated as a difference from the same line in a gas. A shift uses no measured value. Against measurements, this study's HSE06 values (r²SCAN's at metals) were off on average by 0.32 eV (28.4%) in 55 shifts of atoms at interfaces or defects (with the right sign in 50 of the 51 of 0.3 eV or more), 0.33 eV (12.1%) in 16 shifts between layers (with the right sign in 16 of the 16 of 0.3 eV or more) and 0.42 eV (42% of a typical shift of 1 eV) in 38 lines counted from another element's or from a metal's Fermi level. Our marks are 25% with nine right signs in ten for each of the first two groups, and 0.5 eV for the third. By those, the first misses. Without GeO₂'s values, whose miss led us to change Ge's PAW file, the first group was 0.29 eV (26.6%) off, and the first misses. 49 more measured values have no calculated one. A measured peak's assignment to a bonding is itself often inferred, and some were measured on another shell, as Ga's and Ge's 3d. As a test of the frozen core, HSE06's shifts between gas molecules were set against all-electron ΔSCF in PySCF: Ta 4f was, in one shift, 0.02 eV (1%) too small. Each value is one atom's, in one small model, and atoms of one bonding differ by a few tenths of an eV in a glass. The core is frozen but for the hole."], "members": [{"member": "a vacancy of O (built at O190), 2.0 Å into the amorphous Al₂O₃ from the electrode's outer plane at interface 1: Ta128, 2.2 Å from the defect's centre, with bonds to five N", "note": "With the defect, 13 bonds beyond the defect's own atoms have formed or broken, so the changes include a rearrangement of the stack.", "r²SCAN": -0.28, "LAK": -0.3, "PBEsol": -0.25}, {"member": "a vacancy of O (built at O231), 2.0 Å into the amorphous Al₂O₃ from the electrode's outer plane at interface 2: Ta13, 2.0 Å from the defect's centre, with bonds to five N", "r²SCAN": -0.73, "LAK": -0.73, "PBEsol": -0.65}], "agreement": {"margin": 0.1, "all methods": {"on_each_member's_sign": {"agree": 2, "disagree": 0}, "on_each_pair's_order": {"agree": 1, "disagree": 0}}, "LAK against r²SCAN": {"on_each_member's_sign": {"agree": 2, "disagree": 0}, "on_each_pair's_order": {"agree": 1, "disagree": 0}, "mean_difference": -0.01, "mean_absolute_difference_as_percent_of_the_mean_size": 2.0, "mean_absolute_difference_in_changes_between_members_as_percent_of_their_mean_size": 4.4}, "PBEsol against r²SCAN": {"on_each_member's_sign": {"agree": 2, "disagree": 0}, "on_each_pair's_order": {"agree": 1, "disagree": 0}, "mean_difference": 0.055, "mean_absolute_difference_as_percent_of_the_mean_size": 10.9, "mean_absolute_difference_in_changes_between_members_as_percent_of_their_mean_size": 11.1}}}]}